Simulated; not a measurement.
{"formula": "Mg6Ga5", "space_group": "C2/m", "property": "orbital make-up of the electronic states", "method": {"name": "r²SCAN, with Löwdin's projections of the states", "program": "our DFT code", "known_error": "In our tests on 61 crystals, our DFT code and VASP agreed within 0.05 eV on a centre and 1 point on a share nine times in ten, but another choice of orbitals often changes a share by 10 to 60% of itself, and typically moves a centre by 0.1 eV, or by 0.3 for an early metal's d and 0.7 for a metal's p."}, "notes": ["Our DFT code projects the states on free atoms' orbitals, made orthogonal by Löwdin's method, and our own script averages over energy, so counts and shares are approximate.", "A shell's centre is the mean energy of the middle 80% of its filled states, over all its element's atoms, and its marks are the means around their 10% and 90% points. Its count includes its share of the bonds, so a formally empty shell has one too.", "Energies are from the Fermi level, and states are counted down to −17 eV. A shell may have gaps between its marks, so its centre is a mean and needn't be a level. Weight in a distant band can pull a mark far out, and the centre too.", "Densities of states are of both spins, and are converged to about 5%, except beside narrow peaks and in dips. Those at the Fermi level are averaged over about 0.1 eV, so beside a steep edge they take in its tail.", "The rest of the states lies in shells that aren't named, such as most elements' outer s, or in no orbital, as between the atoms. Most metals' empty p shells aren't projected on, so their neighbours' counts and shares take in part of that weight."], "structure": {"cell": {"a": 8.694, "b": 9.81, "c": 5.395, "beta": 105.83}, "sites": [["Mg", "4i", 0.2973, 0, 0.8029], ["Mg", "8j", 0.2121, 0.3411, 0.7073], ["Ga", "2a", 0, 0, 0], ["Ga", "4g", 0, 0.2736, 0], ["Ga", "4h", 0, 0.1326, 0.5]], "relaxed_in": "r²SCAN", "starting_structure": "a calculated one from the Alexandria database"}, "values": {"filled_shells": {"Ga 4s": {"electrons_per_atom": 1.4, "centre_eV": -5.96, "lower_mark_eV": -9.4, "upper_mark_eV": -1.5}, "Ga 4p": {"electrons_per_atom": 2.8, "centre_eV": -3.06, "lower_mark_eV": -7.2, "upper_mark_eV": -0.6}}, "states_at_the_fermi_level_per_eV_per_atom": 0.34, "mean_states_per_eV_per_atom_in_ranges_from_the_fermi_level": {"−1.5 to 0 eV": 0.38, "−0.3 to 0 eV": 0.35, "0 to 0.3 eV": 0.31, "0 to 1.5 eV": 0.37}, "shares_at_the_fermi_level_percent": {"Ga 4p": 56, "Ga 4s": 13, "the rest": 31}, "states_at_the_fermi_level_per_eV_per_atom_of_its_element": {"Ga 4s": 0.099, "Ga 4p": 0.42}}, "ground_state": {"method": "r²SCAN", "program": "our DFT code", "energy_above_hull_meV_per_atom": 124, "magnetic_order": "none"}, "notes_on_the_results": {"notes": ["Within 1.5 eV of the Fermi level the density of states, per eV and atom and averaged over about 0.1 eV, is highest (0.42) at −0.80 eV. Within 1.5 eV of the Fermi level it is lowest (0.30) at +0.20 eV."]}, "run_times": {"this_property": ["Our DFT code, r²SCAN single point with density of states (11 atoms, 252 k-points, 1,573-point k-mesh for the density of states): 25 s on 16 vCPUs (AMD EPYC)."]}}